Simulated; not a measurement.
{"formula": "Na2BiCuF8", "space_group": "P-1", "property": "magnetic ground state among collinear orders", "method": {"name": "r²SCAN+U (U = 3 eV on Cu)", "program": "dft", "known_error": "It can choose the wrong order, or give one to a crystal that really has none, and on three antiferromagnets of divalent Cu in our tests, r²SCAN with a U made the strongest coupling 1.3 to 1.9 times the measured one. Its competing phases and elements may have used any of our builds. Put on one zero, their energies agreed within 0.13 meV per atom in nine of ten, but about one magnetic run in fifty ended in another state."}, "notes": ["The moments are spins alone, and a site's is that within a sphere whose radius is about 0.4 of its atom's shortest bond.", "A label such as F1 counts that element's sites, in the structure's order.", "The values with spin–orbit coupling rest on a further run, with no atom moved and the spins started along c. All the others leave it out.", "In our tests on five chlorides and bromides, the gap in r²SCAN with a U was up to 1.5 eV too narrow. We have tested no fluoride, whose gap may be several eV too narrow.", "Where Cu is beyond divalent, the gap and the moments can be false: r²SCAN with a U gave both to LaCuO₃, whose films are paramagnetic metals (Wang et al., arXiv:2504.07369, 2025)."], "caution": "Some of these results are doubtful; see the notes after them.", "structure": {"cell": {"a": 3.864, "b": 5.272, "c": 7.78, "alpha": 86.04, "beta": 89.68, "gamma": 87.27}, "sites": [["Na", "2i", 0.4911, 0.4679, 0.2789], ["Bi", "1a", 0, 0, 0], ["Cu", "1b", 0, 0, 0.5], ["F", "2i", 0.0212, 0.3283, 0.8212], ["F", "2i", 0.0275, 0.1499, 0.2674], ["F", "2i", 0.3711, 0.7678, 0.4709], ["F", "2i", 0.507, 0.2175, 0.0446]], "relaxed_in": "r²SCAN+U (U = 3 eV on Cu)", "starting_structure": "a calculated one from the Alexandria database"}, "values": {"magnetic_order": "antiferromagnetic", "kind_of_order_is_decided_in_this_method": true, "net_moment_μB_per_formula_unit": 0.0, "site_moments_μB": {"Bi": [0.1, -0.1], "Cu": [0.75, -0.75], "F1": [0.12, -0.12], "F3": [0.04, -0.04], "F4": [0.03, -0.03]}, "with_spin_orbit": {"sizes_of_spin_moments_μB": {"Cu": 0.75}}, "without_it_on_the_same_k_points": {"sizes_of_spin_moments_μB": {"Cu": 0.75}}, "list_of_orders": [{"order": "the ground state's order (spins opposed in all of the Cu–Cu pairs at 3.86 Å, all at 5.27 Å and none at 7.79 Å)", "energy_meV_per_magnetic_atom": -39}, {"order": "spins opposed in all of the Cu–Cu pairs at 3.86 Å, none at 5.27 Å and none at 7.79 Å", "energy_meV_per_magnetic_atom": -38}, {"order": "parallel spins", "energy_meV_per_magnetic_atom": 0}, {"order": "spins opposed in all of the Cu–Cu pairs at 3.86 Å, all at 5.27 Å and all at 7.79 Å", "energy_meV_per_magnetic_atom": 1.3}]}, "ground_state": {"method": "r²SCAN+U", "program": "dft", "energy_above_hull_meV_per_atom": 86}, "notes_on_the_results": {"notes": ["By their coarse meshes of k-points, the list's energies can be several meV off.", "Spins are opposed in all of the Cu–Cu pairs at 3.86 Å and in all at 5.27 Å. The spins form alternating (110) layers, 3.2 Å apart.", "This is the lowest state found from nine collinear starts. The list's distances and energies, per Cu, are from rougher runs with fewer k-points, on the structure relaxed from parallel spins. With the two compared states relaxed and with the full k-points, this state lies 41 meV per Cu below parallel spins. The list leaves out further states, from +1.6 up. In the list, the states at 0 and +1.3 are metals.", "The electrons with a U may settle in several states, and this is the lowest that a search found in this cell."]}}